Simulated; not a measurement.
{"formula": "Nb3SeI4Cl3", "space_group": "P3m1", "property": "refractive index and optical absorption", "method": {"name": "r²SCAN+rVV10 by independent particles, moved to HSE06's gap, without excitons, local fields, phonons or spin–orbit coupling", "program": "dft", "known_error": "In our tests on 54 crystals with direct gaps over 1.2 eV, it missed the refractive index measured below the gap by 3% on average, while Abbe numbers were about a quarter too high, and absorption near the edge was often only half the measured."}, "notes": ["Local fields would lower the index and the absorption most for light polarised perpendicular to its layers. In our tests on four layered semiconductors, that index less the one within the layers was 0.2 to 0.6 too high, so a large birefringence may be half the real one, and a small one many times too small or of the wrong sign. If p, d or f levels of I form a band edge, spin–orbit coupling mixes them, which can brighten a weak or forbidden transition, though not one that parity forbids.", "The onsets share the error of HSE06's gap. We have no test on such crystals, and in our tests on other compounds of early transition metals HSE06 was usually wider than the measured gap, mostly an edge of absorption, by 0.4 to 1.0 eV."], "caution": "Some of these results are doubtful; see the notes after them.", "structure": {"cell": {"a": 7.409, "c": 6.517}, "sites": [["Nb", "3d", 0.1297, 0.8703, 0], ["Se", "1a", 0, 0, 0.2913], ["I", "1b", "1/3", "2/3", 0.763], ["I", "3d", 0.5032, 0.4968, 0.2393], ["Cl", "3d", 0.8421, 0.1579, 0.7618]], "relaxed_in": "r²SCAN+rVV10", "starting_structure": "a calculated one from the Open Quantum Materials Database"}, "values": {"refractive_index_at_long_wavelengths": 2.75, "electronic_permittivity": 7.54, "refractive_index_at_589_nm": 2.91, "refractive_index_at_589_nm_by_polarisation": {"across c": 2.97, "along c": 2.8}, "birefringence_at_long_wavelengths": 0.483, "birefringence_at_589_nm": 0.164, "abbe_number": null, "onset_of_direct_absorption_at_1_per_μm_eV": 1.62, "onset_above_band_gap_eV": 0.03, "onset_of_direct_absorption_at_10_per_μm_eV": 1.75, "direct_absorption_at_589_nm_per_μm": 3.9, "efficiency_of_an_ideal_solar_cell_0.5_μm_thick_by_direct_absorption_percent": 29.6}, "ground_state": {"method": "r²SCAN+rVV10", "program": "dft", "energy_above_hull_meV_per_atom": 0, "magnetic_order": "none"}, "notes_on_the_results": {"notes": ["Every transition is moved up by 0.65 eV, which makes the least direct gap 1.62 eV, as in HSE06. The band gap in HSE06 is 1.59 eV, and without phonons nothing is absorbed between the two.", "The transition across r²SCAN+rVV10's least direct gap, at M, is weak: its Kane energy 2|p|²/m is 0.06 eV, as a mean over polarisations (0.09 across c and 0.01 along c). The first transition at that point whose mean Kane energy is 1 eV or more lies 1.97 eV higher.", "The polarisations' onsets lie close together: their spread, from where one reaches 1 per μm to where all do, is 0.02 eV.", "Up to 9 eV, the mean ε₂, smoothed by 0.1 eV, has 5 peaks, of which the lowest in energy and the most prominent are 4.1 at 1.8 eV, 4.8 at 2.9 eV, 9.2 at 3.6 eV and 8.2 at 6.3 eV.", "Light of 589 nm lies above the direct gap, so the index there is the real part of a complex one, which we haven't tested and which can change fast with the wavelength. The mean index rises by 0.3412 from 656 to 486 nm, for an Abbe number of 5.7, which doesn't count, since the crystal absorbs at or near those wavelengths.", "Sunlight (AM1.5G) offers 25.7 mA/cm² above the band gap of 1.59 eV, of which a film 500 nm thick on a mirror, with no reflection at its front, absorbs 24.8. With only the radiative loss of a perfect absorber with that gap, a film's efficiency would be 29.6%.", "Spin–orbit coupling, which is left out, narrows the least direct gap by 0.06 eV, and may move the onsets by as much.", "The remaining notes are on the crystal's structure and ground state.", "At its size, the gap in r²SCAN+rVV10 is typically 20 to 40% too narrow, by our tests, and can be under half the real one."]}, "run_times": {"this_property": ["HSE06 single point with band energies (11 atoms, 4×4×4 k-mesh, bands at 5 k-points): 74 s on 16 vCPUs (Intel Xeon).", "r²SCAN+rVV10 single point with independent-particle optics (11 atoms, 150 k-points, 143 bands, k·p interpolation between the k-points): 1.7 min on 4 vCPUs (Intel Xeon).", "r²SCAN+rVV10 single point with independent-particle optics (11 atoms, 150 k-points, 1 k-point for the optics, 33 empty bands): 73 s on 4 vCPUs (Intel Xeon).", "Together these used 31 vCPU-minutes."]}}